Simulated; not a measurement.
{"formula": "RbRuAsO6", "space_group": "P312", "property": "Mössbauer parameters", "of": {"nucleus": "99Ru"}, "method": {"name": "r²SCAN", "program": "dft", "known_error": "In our tests its isomer shifts missed 11 measured ones by 0.06 mm/s on average, of a range of 1.9."}, "notes": ["The parameters are for atoms at rest. Velocities are for the γ ray of 89.4 keV. The coupling is eQVzz, for the excited level's tabulated quadrupole moment Q of +231 mb (Stone, IAEA, INDC(NDS)-0833, 2021).", "The isomer shift is against Ru metal, from the density at the nucleus by a straight line that is fitted to the measured shifts of 11 sites. Four of those are complex ions, which we calculated in salts of our own choice. We haven't compared this nucleus's calculated couplings with measured ones."], "caution": "The crystal's structure or ground state is in some doubt; see the notes after the results.", "values": {"sites": {"Ru": {"isomer_shift_mm_per_s": 0.29, "quadrupole_coupling_mm_per_s": -3.15, "Vzz_1e21_V_per_m2": -40.6, "asymmetry": 0, "Vzz_axis": "along c"}}}, "structure": {"cell": {"a": 5.075, "c": 6.185}, "sites": [["Rb", "1a", 0, 0, 0], ["Ru", "1d", "1/3", "2/3", 0.5], ["As", "1f", "2/3", "1/3", 0.5], ["O", "6l", 0.4263, 0.0072, 0.6778]], "relaxed_in": "r²SCAN", "starting_structure": "a calculated one from the Alexandria database"}, "ground_state": {"method": "r²SCAN", "program": "dft", "energy_above_hull_meV_per_atom": 62, "magnetic_order": "none"}, "notes_on_the_results": {"notes": ["By Löwdin's projections, Ru's d orbitals hold 5.98 electrons, and dxy + dx²−y² − (dxz + dyz)/2 − dz² is −0.70, with z along the axis of Vzz. These counts move charge from anions to cations, so they compare only between sites with like neighbours, and to about 0.03 electron. A positive imbalance makes Vzz more positive, but uneven p orbitals, which aren't counted, often outweigh it.", "The remaining notes are on the crystal's structure and ground state.", "Started from a learned potential's guess instead, DFT relaxes the crystal into another form, with space group C2 and 15.40 Å³ per atom, which is 5 meV per atom lower, and which the energy above the hull doesn't count.", "In r²SCAN, a gap as narrow as this crystal's is often half the real one, or less."]}, "run_times": {"this_property": ["r²SCAN single point with electric field gradients (9 atoms, 294 k-points): 19 s on 4 vCPUs (Intel Xeon).", "r²SCAN single point (9 atoms, 294 k-points): 17 s on 4 vCPUs (Intel Xeon).", "Together these used 2.4 vCPU-minutes."]}}